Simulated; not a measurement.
{"material": "amorphous Al₀.₇Er₀.₃O₁.₅ on GaAs", "family": "amorphous insulators on silicon, germanium and other cubic channels", "design": {"channel": "GaAs", "host": "Al", "guest": "Er", "share": 0.3, "nitrogen": 0}, "what": "one cell of amorphous Al₀.₇Er₀.₃O₁.₅", "formula": "Al32Er14O69", "method": "Quenched from the melt with the learned potential PET-MAD, which also gave the vibrations, and relaxed with its cell in r²SCAN (our DFT code). The gap with vibrations is from one snapshot, so its difference from the gap at rest is noisy. A gap is at Γ. It passes over one filled level for every 20 anions, and up to as many empty ones that are spread over fewer than ten atoms. Our DFT code is version 0.2.0, and VASP is version 6.6.1, in our patched build r10. PET-MAD gives forces in two ways, as the gradient of its energy and by a quicker direct prediction, which needn't agree with it. This cell was quenched with the gradient, and the glasses in the method's own check against measurements with the direct forces. The optical permittivity is from r²SCAN in VASP.", "check_against_measurements": {"summary": "This method failed its check, against internal photoemission from one group on 12 channels and photoemission from seven groups on silicon. Between channels, a change in the insulator's conduction edge over the channel's valence edge was 0.68 eV off (root mean square), where 0.5 was allowed and predicting no change gives 0.70. A change of insulator was 0.69 eV off for electrons, against 0.64, and 0.87 for holes, against 0.92. Without silica, both were about twice as far off as predicting no change. Against internal photoemission, the conduction edges of insulators other than silica lay 0.5 eV too low on silicon, on average, and 0.5 eV too high on germanium. Barriers for holes were 0.7 eV too high on average, and Al₂O₃'s and HfO₂'s on silicon 0.9 to 2.3 eV too high. Nine of the alloy channels weren't compared, SiGe among them. The channel's gap, which the barrier for electrons subtracts, is unchecked, as are the density, the permittivity and the bonds.", "properties": {}}, "known_limit": "Where our DFT code holds a lanthanide's 4f shell in the core, it uses pslibrary's PAW files with an added f projector. That projector was set by agreement with VASP, so a repeat in VASP isn't wholly independent.", "caveats": ["The learned potential treated Er as Y. DFT has Er with its 4f shell in the core, so the edges leave out any 4f levels.", "By our own rule, a cell is partly crystallised if its cations' strongest Bragg peak is over half a perfect crystal's. Glassy ones have 0.15 to 0.4 of it, and some lie between.", "The hybrid's gaps of these glasses can miss those of real films by about 2 eV either way. Silica's is 9.9 eV against a measured 8.9 (Afanas'ev and Stesmans, 2000)."], "quench_ps": 13.8, "partly_crystallised": false, "density_g_cm3": 5.3, "optical_permittivity_zz": 3.121, "gap_ev": {"r2scan": 4.576, "hse06": 5.61, "dielectric_dependent_pbe0": 7.042, "dielectric_dependent_pbe0_with_vibrations": 6.832}, "cations": {"Al": {"anions_around": 4.469, "median_bond_angstrom": 1.796}, "Er": {"anions_around": 7.357, "median_bond_angstrom": 2.303}}, "largest_force_left_ev_angstrom": 0.057, "structure_from_learned_potential": {"lattice_angstrom": [[11.154, 0.0, 0.0], [0.0, 11.154, 0.0], [0.0, 0.0, 11.154]], "sites_fractional": [["Al", 0.5815, 0.7009, 0.6466], ["O", 0.7544, 0.5004, 0.3617], ["O", 0.9064, 0.7967, 0.4716], ["O", 0.1396, 0.4442, 0.7064], ["O", 0.4502, 0.1243, 0.8606], ["O", 0.7114, 0.8573, 0.0314], ["Al", 0.5522, 0.8148, 0.0433], ["Al", 0.0963, 0.9809, 0.671], ["O", 0.1597, 0.476, 0.9279], ["Er", 0.6126, 0.3585, 0.3232], ["O", 0.344, 0.5963, 0.3779], ["O", 0.2231, 0.8989, 0.6286], ["Er", 0.8961, 0.413, 0.6685], ["Er", 0.1281, 0.8163, 0.9544], ["Er", 0.5396, 0.0924, 0.192], ["O", 0.8192, 0.621, 0.161], ["O", 0.1256, 0.2309, 0.9838], ["Er", 0.9741, 0.4272, 0.3474], ["O", 0.5515, 0.0075, 0.4094], ["O", 0.0856, 0.9983, 0.8334], ["Al", 0.4078, 0.8149, 0.7908], ["Al", 0.9551, 0.697, 0.187], ["O", 0.8478, 0.285, 0.0013], ["O", 0.9344, 0.5197, 0.8276], ["Al", 0.0925, 0.2815, 0.1325], ["Al", 0.2332, 0.0073, 0.2086], ["O", 0.651, 0.7299, 0.3411], ["O", 0.0233, 0.4373, 0.1316], ["O", 0.3796, 0.1517, 0.3357], ["O", 0.8753, 0.0624, 0.1272], ["O", 0.6997, 0.2163, 0.2326], ["O", 0.9274, 0.8488, 0.9438], ["O", 0.5135, 0.8956, 0.1718], ["O", 0.0353, 0.6405, 0.312], ["Al", 0.651, 0.0684, 0.5229], ["Al", 0.1363, 0.5323, 0.0778], ["O", 0.0609, 0.107, 0.5865], ["O", 0.5519, 0.5458, 0.2594], ["O", 0.1538, 0.4045, 0.4136], ["Al", 0.4231, 0.1855, 0.7157], ["Al", 0.7874, 0.7827, 0.9087], ["O", 0.7379, 0.6967, 0.6102], ["Er", 0.3945, 0.4884, 0.7297], ["O", 0.3495, 0.149, 0.5756], ["O", 0.2606, 0.2436, 0.779], ["O", 0.2936, 0.8891, 0.8718], ["Al", 0.6992, 0.6086, 0.2572], ["Al", 0.6541, 0.2826, 0.6361], ["O", 0.1484, 0.6956, 0.5163], ["O", 0.1198, 0.1167, 0.2023], ["Al", 0.8088, 0.9197, 0.1394], ["Al", 0.0845, 0.5534, 0.8082], ["Al", 0.2006, 0.7419, 0.6558], ["Er", 0.4171, 0.4988, 0.1156], ["O", 0.5223, 0.8591, 0.8965], ["Al", 0.003, 0.6752, 0.4669], ["O", 0.2412, 0.9359, 0.3494], ["O", 0.7205, 0.9428, 0.271], ["Al", 0.4956, 0.6485, 0.3856], ["Al", 0.8219, 0.8351, 0.6159], ["Al", 0.8401, 0.9097, 0.3811], ["O", 0.4428, 0.4612, 0.921], ["Al", 0.3462, 0.2516, 0.2116], ["O", 0.9573, 0.9029, 0.6749], ["O", 0.2584, 0.6085, 0.1389], ["O", 0.7479, 0.9399, 0.5192], ["O", 0.7631, 0.8646, 0.775], ["O", 0.9141, 0.5547, 0.5204], ["O", 0.4394, 0.7987, 0.3799], ["O", 0.5503, 0.6099, 0.7725], ["O", 0.9961, 0.276, 0.7837], ["O", 0.57, 0.2535, 0.486], ["O", 0.3329, 0.6837, 0.7208], ["O", 0.2373, 0.3504, 0.1604], ["O", 0.0371, 0.6599, 0.0562], ["O", 0.7421, 0.2908, 0.7791], ["Al", 0.2992, 0.4551, 0.4154], ["O", 0.1072, 0.7042, 0.7805], ["Er", 0.2364, 0.7427, 0.2967], ["Er", 0.3683, 0.9586, 0.4915], ["Er", 0.2649, 0.0854, 0.9275], ["O", 0.8318, 0.0745, 0.8505], ["O", 0.9663, 0.3032, 0.51], ["Er", 0.8522, 0.4918, 0.0038], ["Er", 0.1603, 0.2858, 0.5867], ["O", 0.4043, 0.3654, 0.3358], ["O", 0.5586, 0.598, 0.5218], ["O", 0.4828, 0.2925, 0.1333], ["O", 0.6574, 0.4511, 0.0079], ["O", 0.1968, 0.8771, 0.1268], ["O", 0.7712, 0.1726, 0.5576], ["O", 0.7171, 0.4254, 0.5909], ["O", 0.9166, 0.844, 0.2276], ["Al", 0.9714, 0.1077, 0.2478], ["Al", 0.8649, 0.225, 0.856], ["O", 0.7426, 0.639, 0.9151], ["O", 0.5126, 0.3192, 0.7235], ["Er", 0.6321, 0.0136, 0.8367], ["O", 0.3373, 0.0994, 0.1206], ["Al", 0.4126, 0.25, 0.4631], ["O", 0.3436, 0.3817, 0.5514], ["Al", 0.9227, 0.1505, 0.5151], ["Al", 0.777, 0.1853, 0.099], ["Al", 0.5779, 0.8706, 0.3212], ["Al", 0.7373, 0.5625, 0.5157], ["O", 0.6488, 0.1253, 0.0178], ["O", 0.9597, 0.2621, 0.2399], ["O", 0.4988, 0.8386, 0.6572], ["O", 0.5764, 0.1021, 0.6634], ["Al", 0.1371, 0.3229, 0.8544], ["Er", 0.565, 0.2988, 0.9313], ["O", 0.9226, 0.051, 0.3857], ["Al", 0.5943, 0.577, 0.9241], ["Al", 0.926, 0.955, 0.8246], ["O", 0.5237, 0.6618, 0.0422]]}, "structure_after_r2scan": {"lattice_angstrom": [[11.067, -0.072, -0.009], [-0.072, 11.209, -0.196], [-0.009, -0.196, 10.888]], "sites_fractional": [["Al", 0.5764, 0.6917, 0.6444], ["O", 0.7581, 0.5021, 0.3521], ["O", 0.9018, 0.7948, 0.4662], ["O", 0.1411, 0.45, 0.6977], ["O", 0.4477, 0.1257, 0.8636], ["O", 0.7042, 0.8544, 0.0308], ["Al", 0.5456, 0.8132, 0.0416], ["Al", 0.0953, 0.9816, 0.6738], ["O", 0.1654, 0.4757, 0.9267], ["Er", 0.6116, 0.3617, 0.3253], ["O", 0.3423, 0.5932, 0.3784], ["O", 0.2257, 0.8989, 0.6386], ["Er", 0.8994, 0.4153, 0.6658], ["Er", 0.1231, 0.8246, 0.9607], ["Er", 0.5426, 0.0918, 0.1938], ["O", 0.8201, 0.6244, 0.1536], ["O", 0.125, 0.2288, 0.9855], ["Er", 0.9754, 0.428, 0.3473], ["O", 0.5494, 0.0067, 0.4084], ["O", 0.0825, 0.9986, 0.8413], ["Al", 0.4007, 0.8113, 0.792], ["Al", 0.9565, 0.6999, 0.1852], ["O", 0.8447, 0.2893, 0.0034], ["O", 0.9377, 0.5192, 0.8287], ["Al", 0.0971, 0.2872, 0.1361], ["Al", 0.2431, 0.0108, 0.2207], ["O", 0.6489, 0.7308, 0.3322], ["O", 0.027, 0.4411, 0.1345], ["O", 0.3833, 0.1504, 0.3266], ["O", 0.88, 0.0635, 0.124], ["O", 0.7009, 0.2181, 0.2387], ["O", 0.9185, 0.8577, 0.9561], ["O", 0.5051, 0.8995, 0.1703], ["O", 0.0366, 0.6403, 0.3081], ["Al", 0.6501, 0.0677, 0.5246], ["Al", 0.1365, 0.5393, 0.0784], ["O", 0.0598, 0.1076, 0.5929], ["O", 0.5505, 0.541, 0.2549], ["O", 0.1539, 0.3992, 0.4103], ["Al", 0.4247, 0.1829, 0.7153], ["Al", 0.7817, 0.7803, 0.9067], ["O", 0.7354, 0.697, 0.6108], ["Er", 0.3832, 0.4794, 0.7375], ["O", 0.3477, 0.1458, 0.5727], ["O", 0.2619, 0.2495, 0.7784], ["O", 0.2906, 0.8894, 0.8803], ["Al", 0.6977, 0.6068, 0.2478], ["Al", 0.6563, 0.292, 0.6345], ["O", 0.1491, 0.7025, 0.5134], ["O", 0.1306, 0.1226, 0.2157], ["Al", 0.8155, 0.9188, 0.1292], ["Al", 0.088, 0.5555, 0.8091], ["Al", 0.1972, 0.7421, 0.6609], ["Er", 0.4119, 0.4964, 0.1159], ["O", 0.5211, 0.8567, 0.8917], ["Al", 0.0024, 0.6779, 0.4648], ["O", 0.2504, 0.9372, 0.362], ["O", 0.7211, 0.9439, 0.2647], ["Al", 0.4954, 0.6467, 0.38], ["Al", 0.8184, 0.8359, 0.6131], ["Al", 0.8406, 0.9101, 0.376], ["O", 0.4444, 0.4546, 0.9233], ["Al", 0.3513, 0.2506, 0.2054], ["O", 0.9571, 0.8999, 0.6757], ["O", 0.2612, 0.6138, 0.1403], ["O", 0.7476, 0.9409, 0.5176], ["O", 0.7619, 0.8674, 0.7766], ["O", 0.9176, 0.5556, 0.52], ["O", 0.4387, 0.7951, 0.378], ["O", 0.5436, 0.5991, 0.7678], ["O", 0.9977, 0.2809, 0.7814], ["O", 0.5714, 0.2512, 0.4868], ["O", 0.3248, 0.676, 0.7287], ["O", 0.246, 0.3537, 0.1579], ["O", 0.0387, 0.6626, 0.0502], ["O", 0.7458, 0.3023, 0.7788], ["Al", 0.3001, 0.4524, 0.4163], ["O", 0.1008, 0.7075, 0.7855], ["Er", 0.2404, 0.7458, 0.3027], ["Er", 0.3781, 0.9498, 0.5068], ["Er", 0.2648, 0.086, 0.9281], ["O", 0.8285, 0.0798, 0.844], ["O", 0.9674, 0.3016, 0.5088], ["Er", 0.8501, 0.4929, 0.0], ["Er", 0.1599, 0.2857, 0.5851], ["O", 0.4081, 0.3625, 0.3385], ["O", 0.5629, 0.591, 0.512], ["O", 0.4899, 0.2932, 0.1311], ["O", 0.6579, 0.4546, 0.0118], ["O", 0.1938, 0.8788, 0.1376], ["O", 0.7697, 0.1731, 0.5652], ["O", 0.722, 0.4269, 0.5834], ["O", 0.9189, 0.8469, 0.226], ["Al", 0.9781, 0.1094, 0.2486], ["Al", 0.8648, 0.2294, 0.8531], ["O", 0.7408, 0.6353, 0.9069], ["O", 0.5148, 0.3165, 0.7248], ["Er", 0.6277, 0.0131, 0.8396], ["O", 0.3403, 0.0981, 0.1138], ["Al", 0.4127, 0.2458, 0.4621], ["O", 0.3427, 0.3783, 0.554], ["Al", 0.9219, 0.1503, 0.52], ["Al", 0.7824, 0.1867, 0.1033], ["Al", 0.5771, 0.8708, 0.3164], ["Al", 0.7404, 0.5633, 0.5115], ["O", 0.6505, 0.1248, 0.0178], ["O", 0.9613, 0.2626, 0.2361], ["O", 0.4884, 0.8253, 0.6508], ["O", 0.5657, 0.0861, 0.6642], ["Al", 0.1381, 0.3214, 0.8589], ["Er", 0.5689, 0.298, 0.9362], ["O", 0.9237, 0.0524, 0.3858], ["Al", 0.5911, 0.5719, 0.9225], ["Al", 0.92, 0.9566, 0.8285], ["O", 0.5188, 0.6606, 0.0412]]}, "run_times": ["r²SCAN and HSE06 on the channel's crystal in our DFT code (8 atoms): 46 s on 16 vCPUs (Intel Xeon).", "melt and quench of the insulator on the channel with PET-MAD, 10 runs (250 atoms): 1,013 to 1,496 s each on 16 vCPUs (AMD EPYC, Intel Xeon).", "r²SCAN relaxation of the stack in our DFT code, 10 runs (250 atoms): 264 to 833 s each on 16 vCPUs (AMD EPYC, Intel Xeon).", "melt, quench and vibrations of the glass with PET-MAD, on its energy's gradient, 6 runs (115 atoms): 2,945 to 4,943 s each on 4 vCPUs (AMD EPYC).", "r²SCAN relaxation of the glass in our DFT code, 6 runs (115 atoms): 120 to 340 s each on 16 vCPUs (AMD EPYC, Intel Xeon).", "levels of the glass in our DFT code, once with HSE06 and twice with dielectric-dependent PBE0, 6 runs (115 atoms): 183 to 378 s each on 16 vCPUs (AMD EPYC, Intel Xeon)."]}